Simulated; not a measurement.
{"formula": "HfAuSi", "space_group": "C2/m", "property": "orbital make-up of the electronic states", "method": {"name": "r²SCAN, with Löwdin's projections of the states", "program": "our DFT code", "known_error": "In our tests on 61 crystals, our DFT code and VASP agreed within 0.05 eV on a centre and 1 point on a share nine times in ten, but another choice of orbitals often changes a share by 10 to 60% of itself, and typically moves a centre by 0.1 eV, or by 0.3 for an early metal's d and 0.7 for a metal's p."}, "notes": ["Our DFT code projects the states on free atoms' orbitals, made orthogonal by Löwdin's method, and our own script averages over energy, so counts and shares are approximate.", "A shell's centre is the mean energy of the middle 80% of its filled states, over all its element's atoms, and its marks are the means around their 10% and 90% points. Its count includes its share of the bonds, so a formally empty shell has one too.", "Energies are from the Fermi level, and states are counted down to −12 eV, or −17 for Hf 5d and Si 3p. A shell may have gaps between its marks, so its centre is a mean and needn't be a level. Weight in a distant band can pull a mark far out, and the centre too.", "Densities of states are of both spins, and are converged to about 5%, except beside narrow peaks and in dips. Those at the Fermi level are averaged over about 0.1 eV, so beside a steep edge they take in its tail.", "The rest of the states lies in shells that aren't named, such as most elements' outer s, or in no orbital, as between the atoms. Most metals' empty p shells aren't projected on, so their neighbours' counts and shares take in part of that weight.", "These states are calculated without spin–orbit coupling, which would split Au 5d and Hf 5d."], "values": {"filled_shells": {"Hf 5d": {"electrons_per_atom": 3.3, "centre_eV": -2.88, "lower_mark_eV": -7.7, "upper_mark_eV": -0.5}, "Au 5d": {"electrons_per_atom": 9.5, "centre_eV": -6.0, "lower_mark_eV": -7.4, "upper_mark_eV": -3.8}, "Si 3p": {"electrons_per_atom": 3.1, "centre_eV": -4.58, "lower_mark_eV": -8.3, "upper_mark_eV": -1.5}}, "states_at_the_fermi_level_per_eV_per_atom": 0.34, "mean_states_per_eV_per_atom_in_ranges_from_the_fermi_level": {"−1.5 to 0 eV": 0.38, "−0.3 to 0 eV": 0.3, "0 to 0.3 eV": 0.41, "0 to 1.5 eV": 0.36}, "shares_at_the_fermi_level_percent": {"Hf 5d": 66, "Si 3p": 11, "Au 5d": 9, "the rest": 14}, "states_at_the_fermi_level_per_eV_per_atom_of_its_element": {"Hf 5d": 0.67, "Au 5d": 0.094, "Si 3p": 0.11}}, "structure": {"cell": {"a": 9.755, "b": 3.93, "c": 6.616, "beta": 126.49}, "sites": [["Hf", "4i", 0.0732, 0, 0.3313], ["Au", "4i", 0.3317, 0, 0.9165], ["Si", "4i", 0.3555, 0, 0.3267]], "relaxed_in": "r²SCAN", "starting_structure": "a calculated one from the Open Quantum Materials Database"}, "ground_state": {"method": "r²SCAN", "program": "our DFT code", "energy_above_hull_meV_per_atom": 12, "magnetic_order": "none"}, "notes_on_the_results": {"notes": ["Within 1.5 eV of the Fermi level the density of states, per eV and atom and averaged over about 0.1 eV, is highest (0.47) at −1.35 eV. Within 1.5 eV of the Fermi level it is lowest (0.27) at +0.75 eV."]}, "run_times": {"this_property": ["Our DFT code, r²SCAN single point with density of states (6 atoms, 11×11×11 k-mesh, 19×19×19 k-mesh for the density of states): 50 s on 16 vCPUs (AMD EPYC)."]}}